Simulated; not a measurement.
{"formula": "Hf2AlSi2", "space_group": "Immm", "property": "surface energy and work function", "of": {"face": "(1 1 0)", "terminations": ["Al, with Si at 0.68 Å beneath it as cut", "Si, with 2 Hf at 0.91 Å beneath it as cut"]}, "method": {"name": "r²SCAN on a slab", "program": "our DFT code", "known_error": "In our r²SCAN tests, work functions were 0.2 eV too low on average and up to 0.7 (37 faces of 16 crystals), and five elements' mean surface energies within 21% of measurement; compounds' are untested."}, "notes": ["The surface stress is rough: in our test on one face of a metal, it went from 0.8 to 1.9 N/m with the mesh and the thickness.", "The slab's two sides differ, so its energy and stress are their means, and any pair of numbers is in the order of the terminations.", "The slab is bare and stoichiometric. A learned potential (PET-OMat) chose its cut and starting positions, from which r²SCAN relaxed it, with its middle held. A reconstruction may have been missed, and no other thickness was tried.", "The values leave out spin–orbit coupling."], "values": {"mean_surface_energy_J_per_m2": 1.5, "work_function_eV": [4.28, 4.52], "mean_tensile_surface_stress_averaged_over_directions_N_per_m": 2.0, "outer_atoms_move_out_from_slab_middle_A": [{"Al": -0.05}, {"Si": 0.01}]}, "structure": {"cell": {"a": 3.844, "b": 5.566, "c": 7.751}, "sites": [["Hf", "4i", 0, 0, 0.2915], ["Al", "2b", 0, 0.5, 0.5], ["Si", "4g", 0, 0.2867, 0]], "relaxed_in": "r²SCAN", "starting_structure": "a calculated one from the Alexandria database", "slab": {"atoms": 25, "thickness_A": 15.8, "surface_cell": {"a": 5.14, "b": 5.14, "gamma": 97.8}}}, "ground_state": {"method": "r²SCAN", "program": "our DFT code", "energy_above_hull_meV_per_atom": 15, "magnetic_order": "none"}, "repeats": [{"of": "a slab", "report": ["VASP repeated this slab, with its atoms where our DFT code left them. Its figures, with our DFT code's in brackets, are: surface energy 1.52 J/m² (1.5 J/m²); surface stress 2.0 N/m (2.0 N/m); work function 4.29 and 4.52 eV (4.28 and 4.52 eV).", "Its runs were for 2 slabs together."]}], "notes_on_the_results": {"notes": ["The cut breaks 15.3 Hf–Al (2.97 to 3.22 Å), 15.3 Hf–Si (2.78 Å), 7.6 Al–Si (2.50 Å), 7.6 Hf–Hf (3.44 Å) and 3.8 Si–Si (2.37 Å) bonds per nm², for the two new faces together.", "Another cut of this face gives 1.49 J/m²."]}, "run_times": {"this_property": ["The learned potential PET-OMat, first guess at the structure, which DFT may not use (5 atoms): 6 s on 4 vCPUs (AMD EPYC).", "The learned potential PET-OMat, screening and relaxations of candidate slabs, 3 runs (at most 112 atoms): from 37 s (1 face) to 1.9 min (12 faces) on 16 vCPUs, summing to 3.4 min.", "Our DFT code, r²SCAN relaxation in a fixed cell (30 atoms, 35 k-points, cell with vacuum, 5 steps): 4 s on one H100 GPU.", "Our DFT code, r²SCAN relaxation in a fixed cell, 4 runs (cell with vacuum): from 53 s (20 atoms, 100 k-points, 4 steps) to 82 s (40 atoms, 35 k-points, 6 steps) on 16 vCPUs (Intel Xeon), summing to 4.5 min.", "Our DFT code, r²SCAN single point, 6 runs: from 22 s (5 atoms, 15×15×15 k-mesh) to 4.8 min (40 atoms, 88 k-points, cell with vacuum) on 16 vCPUs, summing to 11 min.", "Our DFT code, r²SCAN single point, 4 runs: from 32 s (5 atoms, 2,541 k-points) to 97 s (10 atoms, 1,320 k-points) on 4 vCPUs, summing to 4.7 min.", "Together these used 5.3 vCPU-hours and 4 s of an H100.", "These runs were for 5 cuts of its faces together."]}}